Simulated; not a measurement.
{"material": "amorphous Fe₆₇Co₁₈Nb₈P₇", "nominal_atomic_percent": {"Co": 18.0, "Fe": 67.0, "Nb": 8.0, "P": 7.0}, "how_its_cells_were_made": "The learned potential PET-OMat-S 1.0 cooled 4 melts of about 100 atoms (starting temperature 1700 to 2100 K) at 19 to 180 K/ps, with its pressure corrected to DFT's, to 45% of their starting temperature, and then to 300 K in a few ps. VASP, in r²SCAN at one k-point, with collinear spin from a ferromagnetic start, then relaxed each glass's atoms and volume at 0 K. So fast a quench leaves more disorder than a real glass has, and the composition may really crystallise or unmix.", "cell": "Number 4 of 4. One cell's values scatter about the glass's.", "atoms_in_the_cell": {"Co": 19, "Fe": 69, "Nb": 8, "P": 7}, "structure": {"method": "A learned potential's quench, relaxed in r²SCAN by VASP.", "cubic_cell_side_angstrom": 10.817, "positions_angstrom": {"Co": [[0.63, 1.48, 0.66], [7.13, 7.7, 0.16], [7.28, 8.38, 8.33], [0.84, 0.07, 2.71], [1.02, 3.5, 9.85], [7.99, 4.7, 7.2], [6.28, 8.86, 6.32], [10.51, 4.29, 3.81], [9.93, 10.26, 1.12], [4.75, 2.7, 1.91], [4.2, 10.42, 5.76], [3.64, 7.6, 0.76], [8.31, 5.4, 10.75], [4.32, 8.15, 4.99], [0.01, 8.17, 10.36], [7.2, 2.49, 6.61], [5.9, 4.44, 5.62], [2.72, 5.17, 10.49], [10.37, 2.29, 2.51]], "Fe": [[5.04, 3.73, 10.3], [4.18, 5.84, 4.58], [5.42, 6.04, 0.39], [10.67, 10.1, 4.95], [6.23, 1.77, 8.72], [9.73, 3.42, 0.06], [2.86, 0.45, 7.6], [2.3, 7.39, 9.58], [1.72, 8.63, 4.06], [7.65, 3.55, 9.42], [0.24, 5.81, 10.25], [7.67, 10.75, 7.82], [7.92, 8.41, 2.38], [2.62, 2.11, 5.73], [5.49, 6.59, 6.79], [8.84, 0.72, 5.78], [9.05, 0.1, 3.32], [0.31, 1.78, 4.69], [3.11, 0.53, 1.58], [0.55, 0.7, 6.77], [4.22, 1.09, 3.92], [4.12, 5.81, 8.72], [8.59, 3.95, 2.29], [0.35, 1.49, 8.94], [5.23, 7.94, 9.4], [8.63, 9.23, 10.2], [5.65, 4.05, 7.91], [9.93, 6.04, 1.64], [8.69, 0.86, 9.93], [1.69, 5.17, 8.19], [2.31, 0.72, 10.05], [1.55, 9.56, 8.73], [9.06, 6.95, 9.2], [1.66, 9.46, 0.78], [7.44, 10.56, 1.38], [4.87, 2.09, 6.39], [0.33, 7.18, 7.91], [7.44, 6.1, 2.19], [6.46, 10.27, 9.98], [3.72, 9.64, 9.94], [8.44, 6.95, 6.57], [2.18, 0.07, 4.59], [9.76, 3.27, 6.09], [9.17, 6.51, 3.99], [0.83, 4.29, 1.52], [10.58, 5.5, 6.08], [4.13, 3.44, 4.29], [8.02, 4.54, 4.72], [5.34, 7.3, 2.67], [5.17, 10.53, 7.99], [10.7, 7.77, 5.48], [1.72, 9.24, 6.42], [1.44, 6.87, 1.28], [6.85, 1.96, 0.52], [6.77, 6.01, 8.89], [5.91, 4.7, 3.24], [5.42, 9.14, 1.06], [3.79, 8.59, 7.53], [2.8, 2.85, 0.47], [3.62, 4.41, 6.57], [8.5, 8.88, 4.92], [9.99, 4.55, 8.45], [1.75, 4.29, 5.03], [9.12, 2.12, 7.99], [6.75, 6.94, 4.59], [3.72, 9.51, 2.96], [4.67, 1.15, 10.5], [0.96, 6.23, 3.69], [0.99, 3.11, 7.22]], "Nb": [[6.61, 2.06, 3.81], [3.48, 4.98, 2.07], [9.82, 9.43, 7.62], [2.1, 2.46, 2.97], [3.3, 2.88, 8.62], [10.43, 8.48, 2.76], [2.39, 6.75, 6.28], [6.24, 9.78, 3.81]], "P": [[6.42, 0.4, 5.87], [8.91, 1.46, 1.27], [10.72, 10.4, 9.95], [6.56, 4.13, 1.12], [5.41, 0.55, 1.99], [3.07, 7.24, 3.03], [8.99, 2.46, 4.16]]}}, "density": {"method": "The volume that VASP's r²SCAN gave after the learned potential's quench.", "known_error": "Against 31 measured amorphous metals it was 3% high on average, and its root-mean-square error in a change was 9%.", "g_per_cm3": 7.78}}